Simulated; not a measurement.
{"formula": "TaRhPtZn", "space_group": "I-4m2", "property": "relaxed structure and formation energy", "method": {"name": "r²SCAN", "program": "dft", "known_error": "On alloys and other crystals with few anions or none in our tests, it missed measured formation enthalpies by 0.05 eV per atom and volumes by 1.5% on average. Its competing phases and elements may have used any of our builds. Put on one zero, their energies agreed within 0.13 meV per atom in nine of ten, but about one magnetic run in fifty ended in another state."}, "notes": ["A learned potential took the relaxation's first steps, and DFT finished it. No distortion of lower symmetry was looked for, except any that an order of spins or orbitals brings, so the crystal may be unstable against one.", "The values with spin–orbit coupling rest on a further run, with no atom moved. All the others leave it out.", "The hull is built from a list of measured and predicted phases of these elements, in the same method. Most of those were relaxed by a learned potential and then loosely by DFT, which in a few left the potential's cell as it was.", "In our tests the cohesive energies of 22 transition metals missed by 0.4 eV per atom on average, and a compound carries its elements' errors in proportion.", "The states at the Fermi level are averaged over about 0.1 eV.", "The formation energy is relative to bcc Ta, fcc Rh, fcc Pt and hcp Zn.", "Our list of phases has no other structure of this formula, so none was compared."], "values": {"formation_energy_eV_per_atom": -0.671, "energy_above_hull_meV_per_atom": 3, "cohesive_energy_eV_per_atom": 5.81, "band_gap_eV": 0.0, "states_at_fermi_level_per_eV_per_atom": 0.23, "unenhanced_sommerfeld_coefficient_mJ_per_K2_per_mol_of_atoms": 0.53, "density_g_per_cm3": 15.23, "volume_Å3_per_atom": 14.84, "magnetic_order": "none", "formation_energy_with_spin_orbit_eV_per_atom": -0.67, "band_gap_with_spin_orbit_eV": 0.0, "states_at_fermi_level_with_spin_orbit_per_eV_per_atom": 0.19, "dimensions_of_bonding": 3, "is_polar": false, "nearest_neighbours_Å": {"Rh–Zn": 2.73, "Ta–Pt": 2.73, "Ta–Rh": 2.73}, "neighbours": {"Ta": "4 Rh at 2.73 Å, 4 Pt at 2.73 Å and 4 Zn at 2.82 Å [cuboctahedron]", "Rh": "4 Ta at 2.73 Å, 4 Zn at 2.73 Å and 4 Pt at 2.82 Å [cuboctahedron]", "Pt": "4 Ta at 2.73 Å, 4 Zn at 2.73 Å and 4 Rh at 2.82 Å [cuboctahedron]", "Zn": "4 Rh at 2.73 Å, 4 Pt at 2.73 Å and 4 Ta at 2.82 Å [cuboctahedron]"}, "shortest_distances_of_other_pairs_Å": {"Ta–Ta": 3.98, "Rh–Rh": 3.98, "Pt–Pt": 3.98, "Zn–Zn": 3.98}, "lowest_mixture_of_other_formulas": [{"formula": "TaPt2Zn", "space_group": "P4/mmm", "share_of_atoms": 0.5, "formation_energy_eV_per_atom": -0.695, "structure_is_from": "Alexandria"}, {"formula": "TaRh2Zn", "space_group": "I4/mmm", "share_of_atoms": 0.5, "formation_energy_eV_per_atom": -0.652, "structure_is_from": "OQMD"}], "energy_above_that_mixture_meV_per_atom": 3}, "structure": {"cell": {"a": 3.983, "c": 7.483}, "sites": [["Ta", "2a", 0, 0, 0], ["Rh", "2c", 0, 0.5, 0.25], ["Pt", "2d", 0, 0.5, 0.75], ["Zn", "2b", 0, 0, 0.5]], "relaxed_in": "r²SCAN", "before_relaxation": {"source": "a calculated one from the Alexandria database", "space_group": "I-4m2", "cell": {"a": 4.025, "c": 7.519}, "sites": [["Ta", "2a", 0, 0, 0], ["Rh", "2c", 0, 0.5, 0.25], ["Pt", "2d", 0, 0.5, 0.75], ["Zn", "2b", 0, 0, 0.5]]}}, "notes_on_the_results": {"notes": ["No lower state came from starting with parallel spins.", "Its electrons could fill whole bands, but these overlap the next by at least 0.90 eV."]}, "run_times": {"relaxation_and_ground_state": ["The learned potential PET-MAD, first guess at the structure, which DFT may not use (4 atoms): 10 s on 4 vCPUs (Intel Xeon).", "r²SCAN single point, 4 runs (4 atoms): from 6 s (147 k-points, spin-polarised) to 13 s (600 k-points, spin-polarised, light settings) on 4 vCPUs (AMD EPYC), summing to 37 s.", "r²SCAN relaxation (4 atoms, 600 k-points, 5 steps): 14 s on 4 vCPUs (AMD EPYC).", "r²SCAN relaxation (4 atoms, 3,456 k-points, 5 steps): 12 s on 16 vCPUs (AMD EPYC).", "r²SCAN single point with band energies (4 atoms, 800 k-points, bands at 301 k-points): 23 s on 4 vCPUs (AMD EPYC).", "r²SCAN single point with density of states (4 atoms, 15×15×15 k-mesh): 28 s on 4 vCPUs (AMD EPYC).", "r²SCAN+SOC single point with density of states (4 atoms, 15×15×15 k-mesh): 29 s on 16 vCPUs (AMD EPYC).", "Together these used 18 vCPU-minutes."]}}